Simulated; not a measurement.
{"formula": "CoIr5", "space_group": "Amm2", "property": "magnetic ground state among collinear orders", "method": {"name": "r²SCAN", "program": "dft", "known_error": "On metals of V to Ni other than oxides and halides in our tests, it told rightly whether a magnet has a net moment or is an antiferromagnet in 82 of 96, made strong magnets' net moments 14% too large on average, and gave moments to 13 of 22 that have no magnetic order. Its competing phases and elements may have used any of our builds. Put on one zero, their energies agreed within 0.13 meV per atom in nine of ten, but about one magnetic run in fifty ended in another state."}, "notes": ["The moments are spins alone, and a site's is that within a sphere whose radius is about 0.4 of its atom's shortest bond.", "A label such as Ir1 counts that element's sites, in the structure's order.", "The values with spin–orbit coupling rest on a further run, with no atom moved and the spins started along c. All the others leave it out.", "r²SCAN puts the magnetic metals Cr, Fe and Co too low in energy beside many of their compounds, so one that has been made can seem unstable, most of all where that element is among its competing phases.", "Plain r²SCAN's moments in the antiferromagnetic metals that we tested were about right where the measured ones are large, but 1 to 2 μB too high where those are about 2 μB or less. Plain r²SCAN also gives moments, small or large, to many metals that have no magnetic order."], "caution": "Some of these results are doubtful; see the notes after them.", "structure": {"cell": {"a": 4.338, "b": 2.717, "c": 14.057}, "sites": [["Co", "2a", 0, 0, 0], ["Ir", "2a", 0, 0, 0.3358], ["Ir", "2a", 0, 0, 0.6628], ["Ir", "2b", 0.5, 0, 0.1072], ["Ir", "2b", 0.5, 0, 0.4454], ["Ir", "2b", 0.5, 0, 0.7777]], "relaxed_in": "r²SCAN", "starting_structure": "a calculated one from the Alexandria database"}, "values": {"magnetic_order": "antiferromagnetic", "kind_of_order_is_decided_in_this_method": true, "net_moment_μB_per_formula_unit": 0.0, "site_moments_μB": {"Co": [2.13, -2.13], "Ir1": [0.11, -0.11], "Ir2": [0.24, -0.24], "Ir3": [0.23, -0.23], "Ir4": [0.36, -0.36], "Ir5": [0.04, -0.04]}, "with_spin_orbit": {"sizes_of_spin_moments_μB": {"Co": 2.1, "Ir": {"from": 0.03, "to": 0.34}}}, "without_it_on_the_same_k_points": {"sizes_of_spin_moments_μB": {"Co": 2.12, "Ir": {"from": 0.04, "to": 0.36}}}, "list_of_orders": [{"order": "the ground state's order (spins opposed in none of the Co–Co pairs at 2.72 Å, none at 4.34 Å and all at 7.16 Å)", "energy_meV_per_magnetic_atom": -35}, {"order": "parallel spins", "energy_meV_per_magnetic_atom": 0}, {"order": "spins opposed in none of the Co–Co pairs at 2.72 Å, all at 4.34 Å and all at 7.16 Å", "energy_meV_per_magnetic_atom": 11.5}, {"order": "spins opposed in none of the Co–Co pairs at 2.72 Å, all at 4.34 Å and none at 7.16 Å", "energy_meV_per_magnetic_atom": 28}, {"order": "spins opposed in all of the Co–Co pairs at 2.72 Å, all at 4.34 Å and half at 7.16 Å", "energy_meV_per_magnetic_atom": 91}]}, "ground_state": {"method": "r²SCAN", "program": "dft", "energy_above_hull_meV_per_atom": 56}, "notes_on_the_results": {"notes": ["By their coarse meshes of k-points, the list's energies can be several meV off.", "Another structure of this formula, one from Alexandria in space group Cmmm, lies 41 meV per atom below the crystal.", "Spins are parallel out to 6.95 Å, and opposed in all of the Co–Co pairs at 7.16 Å and in all at 8.12 Å. The spins form alternating (001) layers, 7.0 Å apart.", "This is the lowest state found from ten collinear starts. The list's distances and energies, per Co, are from rougher runs with fewer k-points, on the structure relaxed from parallel spins. With the two compared states relaxed and with the full k-points, this state lies 38 meV per Co below parallel spins. The list leaves out further states, from +85 up."]}}